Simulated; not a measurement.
{"formula": "ZnO", "space_group": "R3m", "property": "a calculation that gave no result", "of": {"calculation": "a switching path"}, "method": {"name": "a switching path, for the crystal as relaxed in r²SCAN", "program": "The DFT code for the ground state"}, "notes": ["The remaining notes are on the crystal's structure and ground state.", "The gap of an oxide of Zn, Cd, In or tetravalent Sn in r²SCAN is often half the real one."], "structure": {"cell": {"a": 3.229, "c": 23.531}, "sites": [["Zn", "3a", 0, 0, 0], ["Zn", "3a", 0, 0, 0.2221], ["Zn", "3a", 0, 0, 0.4444], ["O", "3a", 0, 0, 0.0839], ["O", "3a", 0, 0, 0.3062], ["O", "3a", 0, 0, 0.5283]], "relaxed_in": "r²SCAN", "starting_structure": "a calculated one from the Open Quantum Materials Database"}, "ground_state": {"method": "r²SCAN", "program": "dft", "energy_above_hull_meV_per_atom": 0, "magnetic_order": "none"}, "notes_on_the_results": {"notes": ["The polarisation would be the change from a reference, a non-polar structure halfway to the reversed crystal, and each near one that DFT was given couldn't be relaxed, or changed too far as it relaxed. The search went on to far references, which take a large shear, or a shift of over 1.2 Å for some atom or 0.56 Å as a root mean square. Their paths' values are printed only for comparison, since a real crystal may well not switch by so long a route. A far one, in space group Fm-3m, lies 100 meV per atom above the crystal. Its unrelaxed path's barrier is 293 meV per atom, and it carries 91.0 μC/cm²."]}, "run_times": {"this_calculation": ["r²SCAN relaxation, 6 runs (6 atoms): from 7 s (144 k-points, 4 steps) to 17 s (140 k-points, 12 steps) on 4 vCPUs (AMD EPYC), summing to 69 s.", "r²SCAN relaxation, 2 runs (6 atoms, 4 steps): 8 s (576 k-points) and 8 s (672 k-points) on 16 vCPUs (AMD EPYC).", "The learned potential PET-OMat, screening of polarisation-switching paths (6 atoms, 2 paths): 10 s on 4 vCPUs (Intel Xeon).", "r²SCAN single point, 2 runs: 6 s (6 atoms, 576 k-points) and 6 s (2 atoms, 12×12×12 k-mesh) on 4 vCPUs (AMD EPYC).", "r²SCAN single point with band energies, 2 runs (2 atoms, 432 k-points): 5 s (bands at 5 k-points) and 7 s (bands at 108 k-points) on 4 vCPUs (AMD EPYC).", "r²SCAN single point with Berry-phase polarisation, 2 runs (6 atoms, 12×12×12 k-mesh): 32 to 48 s each on 4 vCPUs (AMD EPYC).", "r²SCAN single point with Berry-phase polarisation, 8 runs (6 atoms, 12×12×12 k-mesh): 29 to 51 s each on 16 vCPUs (AMD EPYC), summing to 5.1 min.", "Together these used 98 vCPU-minutes."]}}